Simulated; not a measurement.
{"formula": "B6O", "space_group": "R-3m", "property": "the elastic constants, and the bulk, shear and Young's moduli", "method": {"name": "small strains, starting from the crystal as relaxed in r²SCAN+D4", "program": "our DFT code", "run_in": "r²SCAN+D4", "as_run": ["Our DFT code strained the relaxed crystal, in r²SCAN+D4."], "in_general": "The cell is strained slightly along each independent direction, its atoms are relaxed, and the elastic constants are read from the stresses, in the ground state's own method and magnetic order. The moduli are Hill's means for a dense polycrystal at 0 K. They say how a perfect crystal gives at first, and nothing of when it yields or breaks. Our DFT code, VASP or ABINIT gives the forces and stresses, and our own scripts fit the constants to them. Outside our DFT code they also relax the atoms, and they correct VASP's stress for its cutoff."}, "notes": ["Our DFT code strained the relaxed crystal, in r²SCAN+D4."], "structure": {"cell": {"a": 5.362, "c": 12.244}, "sites": [["B", "18h", 0.1104, 0.8896, 0.3874], ["B", "18h", 0.1581, 0.8419, 0.1404], ["O", "6c", 0, 0, 0.1216]], "relaxed_in": "r²SCAN+D4", "starting_structure": "a measured one from the Crystallography Open Database"}, "values": {"bulk_modulus_in_GPa": 240, "shear_modulus_in_GPa": 221, "Young's_modulus_in_GPa": 508}, "notes_on_the_results": {"notes": ["Elastic constants in GPa (atoms relaxed under strains of about 1%, x along a and y in the plane of a and b): C₁₁ = 622, C₁₂ = 129, C₁₃ = 49.0, C₃₃ = 488, C₄₄ = 189, C₁₄ = 25.3.", "A polycrystal, by Hill's mean: bulk modulus 240 GPa, shear modulus 221 GPa, Young's modulus 508 GPa, Poisson's ratio 0.15.", "A scan of these strained cells with the program dftd4 found no sharp step in D4."]}, "run_times": {"this_calculation": ["Our DFT code, r²SCAN+D4 relaxation in a fixed cell for the elastic constants, 4 runs (14 atoms, 6×6×6 k-mesh, 4 steps): 5 to 7 s each on 16 vCPUs, summing to 24 s.", "Our DFT code, r²SCAN+D4 relaxation in a fixed cell for the elastic constants (14 atoms, 6×6×6 k-mesh, 2 steps): 12 s on 4 vCPUs (AMD EPYC).", "dftd4, D4 dispersion coefficients under strain (14 atoms): 1 s on 4 vCPUs (Intel Xeon).", "Together these used 7.3 vCPU-minutes."]}}